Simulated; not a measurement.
{"formula": "SrCr(AsO4)2", "space_group": "C2/m", "property": "altermagnetism and spin splitting", "method": {"name": "r²SCAN+U (U = 1 eV on Cr)", "program": "dft", "known_error": "Its classing of a given order agreed with a second analysis for all 137 antiferromagnets in our tests, so it is as sure as the calculated order and structure."}, "notes": ["These values belong to the calculated collinear order, which may well not be the real one, and another order would have others.", "In the calculated order, spins are opposed in half of the Cr–Cr pairs at 4.81 Å and in all at 5.40 Å. The real crystal's pattern can be another.", "The remaining notes are on the crystal's structure and ground state.", "r²SCAN+U can choose the wrong magnetic order, or give one to a crystal that really has none."], "values": {"is_altermagnet": false, "largest_spin_moment_within_a_sphere_μB": 1.73}, "structure": {"cell": {"a": 7.956, "b": 5.403, "c": 7.424, "beta": 94.3}, "sites": [["Sr", "2a", 0, 0, 0], ["Cr", "2c", 0, 0, 0.5], ["As", "4i", 0.3734, 0, 0.7107], ["O", "4i", 0.2313, 0, 0.5265], ["O", "4i", 0.3058, 0, 0.9159], ["O", "8j", 0.0057, 0.2426, 0.307]], "relaxed_in": "r²SCAN+U (U = 1 eV on Cr)", "starting_structure": "a calculated one from the Alexandria database"}, "ground_state": {"method": "r²SCAN+U", "program": "dft", "energy_above_hull_meV_per_atom": 50, "magnetic_order": "antiferromagnetic"}, "notes_on_the_results": {"notes": ["It isn't an altermagnet, since a translation takes one spin's atoms to the other's, which makes the two spins' bands the same at every k-point. None of the orders that were searched is one.", "The remaining notes are on the crystal's structure and ground state.", "In our tests on oxides of tetravalent or pentavalent Cr, so narrow a gap in r²SCAN with a U was typically a quarter of HSE06's. So it may be several times too narrow, though the only one that we could set against measurement was too wide."]}}